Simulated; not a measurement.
{"material": "R-3c LaCuO₃(01-12) on P6₃/mmc Zr₂InN(0001)", "family": "joints between two conductors", "design": {"substrate": "Zr2InN", "film": "LaCuO3", "fit": 1}, "method": "One abrupt interface between two stoichiometric slabs in vacuum, at 0 K, with the film strained to the substrate. Indices are on the axes of each space group's standard setting. Each crystal was relaxed beforehand in r²SCAN+rVV10 in VASP. The learned potential PET-MAD ranked its faces and endings, and with D3 chose the arrangement, and but for magnetic metals and some other magnets set the film's thinning and inner displacements and each slab's far face, which DFT holds as they are. r²SCAN+rVV10 in our DFT code (PAW, 480 eV, dipole correction) relaxed up to 6 Å on each side of the interface, and the same atoms of each slab alone, for up to three pairs of endings. The values are those of the pair with the highest work of separation less the cost of its two cuts, which is the potential's less what the bare slabs gain in DFT.", "check_against_measurements": {"summary": "The works were compared with published values for 30 pairs. The 6 pairs of solid elements, whose values rest on estimated surface energies, were 0.27 J/m² off (root mean square), but the 24 of a metal on a carbide, nitride or boride, mostly measured as liquid drops and then raised by 28% (the median by which the solid metals' calculated surface energies exceed their liquids' measured surface tensions), were 1.3 J/m² too high on average, and their differences hardly beat predicting none (1.15 against 1.26 J/m²). The work functions of 41 faces, nearly all of elements, were 0.31 eV off, and 0.11 eV too low on average. Works between other compounds, and the distance, are unchecked. About a fifth of the library was added after this comparison: most of its magnets, ordered alloys and semimetals, every crystal of over 24 atoms, and those with Pr, Nd or a noble gas.", "properties": {"work of separation": {"bar": "missed, with an error in a change of 1.18 J/m², against a bar of 0.45 and 1.44 for predicting no change", "least_change_taken_as_resolved": "1.45 J/m²"}, "contact potential": {"bar": "missed, with an error in a change of 0.41 eV, against a bar of 0.30 and 0.82 for predicting no change", "least_change_taken_as_resolved": "0.45 eV"}}}, "warnings": ["Nothing tests how far the two crystals would react in time, or whether this interface could be grown. Other faces, endings or oxygen contents can give very different values."], "caution": "Some of these results are doubtful; see the notes after them.", "substrate": {"formula": "Zr2InN", "space_group": "P6_3/mmc", "lattice_lengths_A": [3.285, 3.285, 14.876], "face": "(0001)", "cells_in_the_ending": 1, "outer_planes_before_relaxing": "Zr, N at 1.3 Å, Zr at 2.5 Å", "on_the_relaxed_bare_face": "each element's outermost atom lies at a depth of 0.0 Å for Zr, 1.2 Å for N and 4.9 Å for In", "bare_work_function_eV": 4.58}, "film": {"formula": "LaCuO3", "space_group": "R-3c", "lattice_lengths_A": [5.47, 5.47, 13.144], "face": "(01-12)", "cells_in_the_ending": 1, "outer_planes_before_relaxing": "Cu₂O₂, O₂ at 0.4 Å, La₂O₂ at 2.1 Å", "on_the_relaxed_bare_face": "each element's outermost atom lies at a depth of 0.0 Å for Cu, 0.1 Å for O and 1.7 Å for La", "note": "The lattice lengths are the unstrained crystal's, and the bare levels the strained film's.", "bare_work_function_eV": 6.51}, "fit": "3 cells of LaCuO₃(01-12) on 10 of Zr₂InN(0001), with [2-1-10] along [1-100], in 93.5 Å² and 170 atoms; the film is strained by +4.0% and +1.4% in the plane and −2.0% along its normal", "values": {"work_of_separation_J_per_m2": 9.44, "shortest_distance_across_A": 1.99, "contact_potential_eV": 1.93}, "standard_errors": {}, "definitions": {"work_of_separation_J_per_m2": "The energy to part the interface into two relaxed slabs, with the film still strained.", "shortest_distance_across_A": "The shortest distance between an atom of the substrate and one of the film.", "contact_potential_eV": "The film's work function less the substrate's, on the bare faces that join."}, "search": ["the learned potential PET-MAD, with D3's dispersion, relaxed 32 placings of 4 pairs of endings, and has a work of separation of 9.40 J/m² for this one", "Zr₂InN ends, before relaxing and in one cell of its face, in Zr, N at 1.3 Å, Zr at 2.5 Å", "LaCuO₃ ends, before relaxing and in one cell of its face, in Cu₂O₂, O₂ at 0.4 Å, La₂O₂ at 2.1 Å"], "other_endings": [], "bonding": "shortest distance across 1.99 Å (O–Zr, the film's atom first); contacts within 1.17 times their covalent radii and 0.7 Å of both atoms' shortest: O–Zr 36.4 per nm² at 1.99–2.35 Å", "structure": {"cell_A": [[0.0, 5.69, 0.0], [-16.427, 0.0, 0.0], [0.0, 0.0, 38.4]], "symbols": "In Zr N Zr In Zr N Zr In Zr N Zr In Zr N Zr In Zr N Zr In Zr N Zr In Zr N Zr In Zr N Zr In Zr N Zr In Zr N Zr In Zr N Zr In Zr N Zr In Zr N Zr In Zr N Zr In Zr N Zr In Zr N Zr In Zr N Zr In Zr N Zr In Zr N Zr In Zr N Zr La La O O O O Cu Cu O O La La O O O O Cu Cu O O La La O O O O Cu Cu O O La La O O O O Cu Cu O O La La O O O O Cu Cu O O La La O O O O Cu Cu O O La La O O O O Cu Cu O O La La O O O O Cu Cu O O La La O O O O Cu Cu O O", "substrate_atoms": 80, "positions_from_the_learned_potential_A": [[-13.15, 1.89, 6.75], [-11.5, 0.95, 9.24], [-13.14, 5.69, 10.46], [-13.14, 1.9, 11.74], [-11.5, 0.95, 14.2], [-13.13, 1.87, 16.6], [-13.11, 5.65, 17.88], [-11.49, 0.88, 19.11], [-14.79, 4.73, 6.75], [-13.14, 3.79, 9.24], [-14.78, 2.84, 10.46], [-14.78, 4.74, 11.74], [-13.14, 3.79, 14.2], [-14.76, 4.73, 16.6], [-14.71, 2.82, 17.89], [-13.09, 3.79, 19.15], [-9.86, 1.89, 6.75], [-8.22, 0.95, 9.24], [-9.86, 5.69, 10.46], [-9.86, 1.9, 11.74], [-8.21, 0.95, 14.2], [-9.86, 1.86, 16.6], [-9.89, 5.64, 17.86], [-8.3, 0.88, 19.13], [-11.5, 4.73, 6.75], [-9.86, 3.79, 9.24], [-11.5, 2.84, 10.46], [-11.5, 4.74, 11.74], [-9.86, 3.79, 14.2], [-11.49, 4.71, 16.58], [-11.5, 2.8, 17.87], [-9.88, 3.77, 19.1], [-6.58, 1.89, 6.75], [-4.93, 0.95, 9.24], [-6.57, 5.69, 10.46], [-6.57, 1.9, 11.74], [-4.93, 0.95, 14.2], [-6.58, 1.9, 16.67], [-6.58, 0.01, 17.98], [-4.99, 0.98, 19.46], [-8.22, 4.73, 6.75], [-6.57, 3.79, 9.24], [-8.21, 2.84, 10.46], [-8.21, 4.74, 11.74], [-6.57, 3.79, 14.2], [-8.21, 4.71, 16.62], [-8.22, 2.84, 17.9], [-6.54, 3.84, 19.44], [-3.29, 1.89, 6.75], [-1.65, 0.95, 9.24], [-3.29, 5.69, 10.46], [-3.29, 1.9, 11.74], [-1.64, 0.95, 14.2], [-3.27, 1.97, 16.79], [-3.24, 0.04, 17.95], [-1.63, 1.02, 19.42], [-4.93, 4.73, 6.75], [-3.29, 3.79, 9.24], [-4.93, 2.84, 10.46], [-4.93, 4.74, 11.74], [-3.29, 3.79, 14.2], [-4.9, 4.77, 16.77], [-5.01, 2.85, 17.85], [-3.03, 3.96, 19.61], [-0.0, 1.89, 6.75], [-14.79, 0.95, 9.24], [-0.0, 5.69, 10.46], [-0.0, 1.9, 11.74], [-14.78, 0.95, 14.2], [-16.42, 1.91, 16.67], [-16.39, 0.04, 17.94], [-14.72, 0.9, 19.13], [-1.65, 4.73, 6.75], [-0.0, 3.79, 9.24], [-1.64, 2.84, 10.46], [-1.64, 4.74, 11.74], [-0.0, 3.79, 14.2], [-1.62, 4.78, 16.7], [-1.62, 2.91, 18.05], [-16.29, 3.82, 19.15], [-10.1, 0.36, 31.25], [-7.38, 3.53, 31.24], [-10.26, 3.74, 31.65], [-7.55, 0.15, 31.65], [-6.03, 1.81, 29.93], [-8.77, 2.09, 29.91], [-10.19, 3.34, 29.67], [-7.45, 0.55, 29.67], [-8.86, 4.92, 29.45], [-6.13, 4.66, 29.47], [-7.44, 3.34, 27.65], [-10.19, 0.55, 27.64], [-7.44, 0.89, 27.78], [-10.21, 3.0, 27.78], [-8.73, 4.61, 25.83], [-6.0, 4.99, 25.89], [-7.51, 0.57, 25.78], [-10.24, 3.32, 25.75], [-6.29, 2.14, 25.52], [-9.04, 1.74, 25.51], [-10.3, 0.36, 24.03], [-7.56, 3.52, 24.05], [-10.01, 3.73, 23.36], [-7.34, 0.15, 23.46], [-4.7, 2.9, 20.32], [-6.98, 1.96, 20.31], [-4.77, 3.14, 22.1], [-7.16, 1.1, 21.95], [-8.37, 4.71, 20.15], [-5.84, 5.26, 20.64], [-15.57, 0.36, 31.25], [-12.85, 3.53, 31.24], [-15.73, 3.74, 31.65], [-13.03, 0.15, 31.65], [-11.51, 1.81, 29.93], [-14.25, 2.09, 29.91], [-15.67, 3.34, 29.67], [-12.93, 0.55, 29.67], [-14.34, 4.92, 29.45], [-11.6, 4.66, 29.47], [-12.92, 3.34, 27.65], [-15.66, 0.55, 27.64], [-12.92, 0.89, 27.78], [-15.68, 3.0, 27.78], [-14.17, 4.59, 25.8], [-11.44, 4.96, 25.81], [-12.97, 0.55, 25.74], [-15.7, 3.31, 25.75], [-11.77, 2.14, 25.45], [-14.51, 1.71, 25.46], [-15.83, 0.36, 24.02], [-13.07, 3.49, 24.01], [-15.54, 3.74, 23.37], [-12.76, 0.09, 23.36], [-9.94, 1.89, 20.25], [-13.08, 1.88, 20.25], [-10.04, 2.72, 21.9], [-12.96, 1.06, 21.89], [-14.64, 4.74, 20.19], [-11.49, 4.72, 20.16], [-4.62, 0.36, 31.25], [-1.9, 3.53, 31.24], [-4.78, 3.74, 31.65], [-2.08, 0.15, 31.65], [-0.56, 1.81, 29.93], [-3.29, 2.09, 29.91], [-4.72, 3.34, 29.67], [-1.98, 0.55, 29.67], [-3.39, 4.92, 29.45], [-0.65, 4.66, 29.47], [-1.97, 3.34, 27.65], [-4.71, 0.55, 27.64], [-1.97, 0.89, 27.78], [-4.73, 3.0, 27.78], [-3.23, 4.66, 25.93], [-0.49, 4.94, 25.83], [-2.01, 0.57, 25.78], [-4.76, 3.35, 25.81], [-0.8, 2.13, 25.49], [-3.53, 1.77, 25.54], [-4.87, 0.45, 24.09], [-2.12, 3.53, 24.1], [-4.65, 3.81, 23.73], [-1.91, 0.1, 23.5], [-16.14, 1.93, 20.28], [-2.21, 2.47, 20.79], [-15.83, 2.75, 21.92], [-2.21, 1.25, 22.16], [-3.39, 0.17, 20.47], [-1.2, 4.85, 20.28]], "relaxed_positions_A": [[-13.15, 1.89, 6.75], [-11.5, 0.95, 9.24], [-13.14, 5.69, 10.46], [-13.14, 1.9, 11.74], [-11.5, 0.95, 14.2], [-13.13, 1.88, 16.61], [-13.12, 5.65, 17.89], [-11.49, 0.9, 19.12], [-14.79, 4.73, 6.75], [-13.14, 3.79, 9.24], [-14.78, 2.84, 10.46], [-14.78, 4.74, 11.74], [-13.14, 3.79, 14.2], [-14.75, 4.73, 16.6], [-14.72, 2.83, 17.9], [-13.1, 3.78, 19.17], [-9.86, 1.89, 6.75], [-8.22, 0.95, 9.24], [-9.86, 5.69, 10.46], [-9.86, 1.9, 11.74], [-8.21, 0.95, 14.2], [-9.87, 1.87, 16.6], [-9.88, 5.65, 17.88], [-8.3, 0.91, 19.14], [-11.5, 4.73, 6.75], [-9.86, 3.79, 9.24], [-11.5, 2.84, 10.46], [-11.5, 4.74, 11.74], [-9.86, 3.79, 14.2], [-11.5, 4.72, 16.6], [-11.5, 2.82, 17.89], [-9.88, 3.79, 19.13], [-6.58, 1.89, 6.75], [-4.93, 0.95, 9.24], [-6.57, 5.69, 10.46], [-6.57, 1.9, 11.74], [-4.93, 0.95, 14.2], [-6.59, 1.91, 16.7], [-6.57, 0.01, 18.03], [-5.03, 0.98, 19.48], [-8.22, 4.73, 6.75], [-6.57, 3.79, 9.24], [-8.21, 2.84, 10.46], [-8.21, 4.74, 11.74], [-6.57, 3.79, 14.2], [-8.21, 4.73, 16.64], [-8.22, 2.85, 17.94], [-6.55, 3.86, 19.49], [-3.29, 1.89, 6.75], [-1.65, 0.95, 9.24], [-3.29, 5.69, 10.46], [-3.29, 1.9, 11.74], [-1.64, 0.95, 14.2], [-3.26, 1.95, 16.8], [-3.24, 0.03, 17.89], [-1.64, 1.01, 19.44], [-4.93, 4.73, 6.75], [-3.29, 3.79, 9.24], [-4.93, 2.84, 10.46], [-4.93, 4.74, 11.74], [-3.29, 3.79, 14.2], [-4.92, 4.78, 16.8], [-4.98, 2.85, 17.83], [-3.05, 3.92, 19.55], [-0.0, 1.89, 6.75], [-14.79, 0.95, 9.24], [-0.0, 5.69, 10.46], [0.0, 1.9, 11.74], [-14.78, 0.95, 14.2], [-16.41, 1.9, 16.66], [-16.4, 0.04, 17.96], [-14.73, 0.9, 19.14], [-1.65, 4.73, 6.75], [-0.0, 3.79, 9.24], [-1.64, 2.84, 10.46], [-1.64, 4.74, 11.74], [0.0, 3.79, 14.2], [-1.61, 4.78, 16.7], [-1.62, 2.9, 18.06], [-16.3, 3.82, 19.16], [-10.1, 0.35, 31.31], [-7.38, 3.53, 31.31], [-10.26, 3.73, 31.71], [-7.55, 0.15, 31.71], [-6.03, 1.8, 29.99], [-8.77, 2.08, 29.97], [-10.19, 3.33, 29.73], [-7.45, 0.54, 29.73], [-8.86, 4.91, 29.52], [-6.13, 4.66, 29.53], [-7.44, 3.33, 27.71], [-10.19, 0.55, 27.71], [-7.44, 0.88, 27.85], [-10.21, 2.99, 27.85], [-8.73, 4.61, 25.91], [-6.0, 4.98, 25.97], [-7.52, 0.56, 25.83], [-10.25, 3.31, 25.8], [-6.31, 2.13, 25.58], [-9.07, 1.73, 25.56], [-10.3, 0.34, 24.09], [-7.58, 3.51, 24.12], [-10.01, 3.71, 23.41], [-7.39, 0.16, 23.53], [-4.72, 2.93, 20.32], [-6.97, 1.95, 20.36], [-4.76, 3.2, 22.1], [-7.19, 1.04, 21.97], [-8.38, 4.72, 20.2], [-5.87, 5.27, 20.73], [-15.58, 0.35, 31.31], [-12.85, 3.53, 31.31], [-15.73, 3.73, 31.71], [-13.03, 0.15, 31.71], [-11.51, 1.8, 29.99], [-14.25, 2.08, 29.97], [-15.67, 3.33, 29.73], [-12.93, 0.54, 29.73], [-14.34, 4.91, 29.52], [-11.61, 4.66, 29.53], [-12.92, 3.33, 27.71], [-15.66, 0.55, 27.71], [-12.92, 0.88, 27.85], [-15.68, 2.99, 27.85], [-14.17, 4.59, 25.88], [-11.44, 4.96, 25.89], [-12.98, 0.55, 25.79], [-15.71, 3.29, 25.8], [-11.8, 2.15, 25.51], [-14.54, 1.7, 25.51], [-15.86, 0.36, 24.09], [-13.09, 3.49, 24.08], [-15.56, 3.73, 23.42], [-12.75, 0.1, 23.41], [-9.95, 1.89, 20.28], [-13.09, 1.88, 20.28], [-10.02, 2.74, 21.92], [-12.95, 1.03, 21.91], [-14.66, 4.75, 20.21], [-11.51, 4.73, 20.19], [-4.62, 0.35, 31.31], [-1.9, 3.53, 31.31], [-4.78, 3.73, 31.71], [-2.08, 0.15, 31.71], [-0.56, 1.8, 29.99], [-3.29, 2.08, 29.97], [-4.72, 3.33, 29.73], [-1.98, 0.54, 29.73], [-3.39, 4.91, 29.52], [-0.65, 4.66, 29.53], [-1.97, 3.33, 27.71], [-4.71, 0.55, 27.71], [-1.97, 0.88, 27.85], [-4.73, 2.99, 27.85], [-3.24, 4.65, 26.01], [-0.5, 4.92, 25.9], [-2.03, 0.55, 25.83], [-4.77, 3.34, 25.86], [-0.82, 2.11, 25.53], [-3.55, 1.76, 25.59], [-4.89, 0.45, 24.16], [-2.14, 3.52, 24.16], [-4.68, 3.78, 23.75], [-1.94, 0.1, 23.54], [-16.16, 1.91, 20.31], [-2.24, 2.46, 20.82], [-15.88, 2.77, 21.94], [-2.22, 1.22, 22.18], [-3.41, 0.17, 20.42], [-1.23, 4.83, 20.29]], "largest_force_eV_per_A": 0.033}, "notes_on_the_results": {"warnings": ["The joined cell has rearranged, moving an atom of O in LaCuO₃ by 2.7 Å, and another search could end elsewhere.", "The crystals have begun to react or mix, and the values include that. These atoms have lost at least half of their shortest bonds to their own crystal, and are bonded to the other: 12 O of LaCuO₃ (from Cu to Zr) and 4 Cu of LaCuO₃ (from O to Zr).", "In the joined cell, through much of the slab of LaCuO₃, some distances between neighbours have changed by about 0.4 Å beyond any strain, so it may no longer have the structure that is named."]}, "run_times": ["structure search with the learned potential PET-MAD and D3 (170 atoms): 477 s on 16 vCPUs (AMD EPYC).", "r²SCAN+rVV10 relaxation of a slab in our DFT code, 3 runs (80 to 170 atoms): 93 to 719 s each on 16 vCPUs (AMD EPYC).", "r²SCAN+rVV10 single point of a slab in our DFT code, 3 runs (80 to 170 atoms): 100 to 370 s each on 16 vCPUs (AMD EPYC)."]}